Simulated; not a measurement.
{"formula": "Sr2AuSb", "space_group": "Fm-3m", "property": "Seebeck coefficient against doping and temperature", "of": {"carriers": "electrons"}, "method": {"name": "Boltzmann equation at a constant relaxation time, on HSE06's bands with spin–orbit coupling, as our own script fitted them to its levels and r²SCAN's", "program": "The DFT code and BoltzTraP2 26.3.1", "known_error": "In our tests on 16 doped crystals with gaps under 1 eV in r²SCAN, it missed 66 measured coefficients by 20 μV/K in the median, and nine in ten by under 70."}, "notes": ["BoltzTraP2 interpolated the bands from 303 k-points that symmetry leaves distinct, and misses further points near the edges by about 1 meV.", "Each mass is that of one parabolic band with as many electrons and the same conductivity or Seebeck coefficient. Those are of the electrons alone, and count the undoped crystal's own among them.", "While one sign of carrier conducts, the coefficient depends on how the relaxation time changes with energy, and not on its length. The second set of values has scattering in proportion to the density of states, which in doped crystals missed measurements by more, nearly always falling short, and sometimes had the wrong sign.", "Doping only moves the Fermi level in the static crystal's bands, which is crude at 10²¹ per cm³. Phonon drag and polarons are left out, and whether the crystal can be so doped or so heated isn't calculated.", "The remaining notes are on the crystal's structure and ground state.", "Without spin–orbit coupling, a narrow gap in r²SCAN+rVV10 of a compound of Sb, Te, Hg or Tl can be too wide as well as too narrow.", "With spin–orbit coupling a gap in r²SCAN+rVV10 is usually too narrow, so it needn't be nearer the real one than the gap without."], "caution": "Some of these results are doubtful; see the notes after them.", "values": {"net_doping_per_cm3": [1e+18, 1e+19, 1e+20, 1e+21], "seebeck_coefficient_microvolt_per_K": {"300 K": [-459, -275, -153, -70], "600 K": [-623, -438, -259, -118], "900 K": [-103, -472, -322, -152]}, "seebeck_coefficient_with_scattering_by_density_of_states_microvolt_per_K": {"300 K": [-350, -163, -41, 0], "600 K": [-475, -290, -122, -41], "900 K": [70, -322, -196, -77]}, "conductivity_over_relaxation_time_1e18_per_ohm_m_s": {"300 K": [0.14, 1.4, 12, 93], "600 K": [0.11, 1.1, 11, 84], "900 K": [0.35, 0.97, 8.9, 75]}, "undoped_seebeck_coefficient_microvolt_per_K": {"600 K": 78, "900 K": 63}, "undoped_seebeck_coefficient_with_scattering_by_density_of_states_microvolt_per_K": {"600 K": 171, "900 K": 192}, "undoped_conductivity_over_relaxation_time_1e18_per_ohm_m_s": {"600 K": 0.017, "900 K": 0.35}, "undoped_carriers_of_each_sign_per_cm3": {"600 K": 6.6e+16, "900 K": 1.6e+18}, "fermi_level_above_the_conduction_band_bottom_eV": {"300 K": [-0.06, 0.0, 0.09, 0.24], "600 K": [-0.21, -0.09, 0.04, 0.21], "900 K": [-0.34, -0.22, -0.04, 0.18]}, "conductivity_mass_in_electron_masses": {"300 K": [0.2, 0.21, 0.23, 0.3], "600 K": [0.25, 0.25, 0.26, 0.34], "900 K": [0.31, 0.31, 0.32, 0.37]}, "seebeck_mass_in_electron_masses": {"300 K": [0.76, 0.84, 1.4, 2.4], "600 K": [1.5, 1.5, 1.7, 2.2], "900 K": [1.8, 1.8, 1.9, 2.1]}, "highest_power_factor_over_relaxation_time_1e10_W_per_m_K2_s": {"300 K": 46, "600 K": 120, "900 K": 170}, "doping_at_that_power_factor_per_cm3": {"300 K": 1e+21, "600 K": 8e+20, "900 K": 9e+20}, "seebeck_coefficient_at_that_power_factor_microvolt_per_K": {"300 K": -70, "600 K": -130, "900 K": -160}, "with_a_coefficient_of_at_least_100_microvolt_per_K": {"highest_power_factor_over_relaxation_time_1e10_W_per_m_K2_s": {"300 K": 39}, "doping_at_that_power_factor_per_cm3": {"300 K": 3e+20}, "seebeck_coefficient_at_that_power_factor_microvolt_per_K": {"300 K": -100}}, "gap_of_these_bands_eV": 0.7}, "structure": {"cell": {"a": 7.834}, "sites": [["Sr", "8c", 0.25, 0.25, 0.25], ["Au", "4a", 0, 0, 0], ["Sb", "4b", 0.5, 0.5, 0.5]], "relaxed_in": "r²SCAN+rVV10", "starting_structure": "a calculated one from the Materials Project"}, "ground_state": {"method": "r²SCAN+rVV10", "program": "dft", "energy_above_hull_meV_per_atom": 16, "magnetic_order": "none"}, "notes_on_the_results": {"notes": ["The bands are r²SCAN's, corrected by a fit to HSE06's own levels at 53 k-points. Near the edges the fit misses a point that is left out of it by about 6 meV, on average.", "The bands have a gap of 0.70 eV, against a gap of 0.67 eV in r²SCAN with spin–orbit coupling.", "Within 0.3 eV of their bottom, the conduction bands have minima at L (4 valleys) and at a point near k = (0.41, 0.01, 0.01) (6 valleys, 0.09 eV higher). Here k is in the reciprocal axes of the conventional cell. Valleys with a barrier of under 15 meV between them count as one.", "The undoped crystal's own electrons and holes change the coefficient by 10 μV/K or more up to 10¹⁹ per cm³ at 900 K, and the second set's often at heavier doping and lower temperature too. Those values hang on the gap, and on giving electrons and holes the same relaxation time.", "The undoped values hang on the gap, and the coefficient above all on the assumption that electrons and holes have the same relaxation time. At 600 K they hold only for a perfect crystal, since a real one's defects can outnumber so few carriers. At 300 K the gap is too wide for the sums to give them.", "The highest power factor is sought among the dopings of 10¹⁷ to 10²¹ per cm³ that give the coefficient the carriers' own sign, and leave the Fermi level within 0.5 eV of the gap. At 300 K it is still rising at one of those limits. At 300 K its coefficient is under 100 μV/K in size, so the carriers' own conduction of heat would leave a poor thermoelectric."]}, "run_times": {"this_property": ["r²SCAN single point, 2 runs (4 atoms): 5 s (4×4×4 k-mesh) and 6 s (7×7×7 k-mesh) on 4 vCPUs (AMD EPYC).", "r²SCAN single point with band energies, 5 runs (4 atoms, 6×6×6 k-mesh): from 7 s (bands at 19 k-points) to 8 s (bands at 49 k-points) on 4 vCPUs (AMD EPYC), summing to 39 s.", "r²SCAN+SOC single point with band energies, 3 runs (4 atoms, 6×6×6 k-mesh): from 13 s (bands at 8 k-points) to 17 s (bands at 10 k-points) on 4 vCPUs (Intel Xeon), summing to 45 s.", "r²SCAN+SOC single point with band energies, 3 runs (4 atoms, 6×6×6 k-mesh): from 10 s (bands at 76 k-points) to 12 s (bands at 116 k-points) on 16 vCPUs (AMD EPYC), summing to 34 s.", "Gaussian-process model of a hybrid's correction to the bands, 3 runs: 1 to 2 s each on 4 vCPUs (AMD EPYC), summing to 5 s.", "HSE06+SOC single point with band energies, 2 runs (4 atoms, 4×4×4 k-mesh, light settings): 26 s (bands at 20 k-points) and 53 s (bands at 25 k-points) on 16 vCPUs.", "BoltzTraP2, band interpolation and Boltzmann transport (4 atoms, 5 bands, 303 irreducible k-points): 10 s on 4 vCPUs (AMD EPYC).", "BoltzTraP2, band interpolation and search for valleys (4 atoms, 5 bands, 303 irreducible k-points): 10 s on 4 vCPUs (AMD EPYC).", "Together these used 38 vCPU-minutes."]}}